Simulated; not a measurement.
{"formula": "C4H6AgN3", "space_group": "I-42d", "property": "point defect", "of": {"defect": "C vacancy", "site_is_one_of": [["C", "16e", 0.0027, 0.639, 0.5018], ["C", "16e", 0.0325, 0.7025, 0.2869]]}, "method": {"name": "r²SCAN+rVV10 supercell at one k-point, searched from several starting structures in PBEsol, corrected for its size, and set against HSE06's band edges", "program": "VASP 6.6.1, with our DFT code for the band edges and the permittivity, and pydefect 0.10.1 for the correction"}, "notes": ["Charges from +2 to −2 were calculated, in a supercell of 112 atoms whose images lie 9.8 Å apart. There, at one mean-value k-point, away from Γ, VASP relaxed 15 defect structures with PBEsol, and then, with r²SCAN+rVV10, the best at each charge that the defect held. A relaxation stops, often at its first step in the second functional, once it is predicted to gain under 4 meV more in the first or 8 meV in the second, and that gain is counted. One that runs out of steps may have up to 50 meV left. The size correction (after Kumagai and Oba) uses a static permittivity of 3.3 to 4.2 by axis.", "Only the nearest neighbours are listed, so longer bonds may be left out.", "The remaining notes are on the crystal's structure and ground state.", "The gap in r²SCAN+rVV10 is typically 20 to 30% too narrow, by our tests."], "caution": "Some of these results are doubtful; see the notes after them.", "structure": {"cell": {"a": 14.864, "c": 4.901}, "sites": [["Ag", "8d", 0.1836, 0.25, 0.125], ["C", "16e", 0.0027, 0.639, 0.5018], ["C", "16e", 0.0325, 0.7025, 0.2869], ["N", "8d", 0.0233, 0.25, 0.125], ["N", "16e", 0.1183, 0.7194, 0.2301], ["H", "16e", 0.0483, 0.17, 0.6186], ["H", "16e", 0.0278, 0.0789, 0.8372], ["H", "16e", 0.0597, 0.619, 0.6281]], "relaxed_in": "r²SCAN+rVV10", "starting_structure": "a measured one from the Crystallography Open Database"}, "values": {"stable_charges": null, "transition_levels": null, "formation_energy_with_fermi_level_at_valence_band_top_eV": null, "formation_energy_with_fermi_level_in_mid_gap_eV": null}, "ground_state": {"method": "r²SCAN+rVV10", "program": "our DFT code", "energy_above_hull_meV_per_atom": 179, "magnetic_order": "none"}, "notes_on_the_results": {"notes": ["The band edges are HSE06's, by our DFT code, 4.3 eV apart. Aligned by the mean electrostatic potential, HSE06's valence-band top lies 0.71 eV below r²SCAN+rVV10's, and its conduction-band bottom 0.47 eV above r²SCAN+rVV10's, whose gap is 3.10 eV with the supercell's settings. Unless it is said below, a deep level stays put while those edges move, so its depth changes by that edge's shift.", "The defect's levels aren't settled, since at a charge of −1 and −2 the whole cell rearranged. Started from the same rearrangement, the perfect supercell gains nothing that matters in PBEsol, so the rearrangement is the defect's own, and reaches too far for this cell.", "The study goes on without counting those runs of the defect, so none of the numbers below is settled. That leaves no calculated state at a charge of −1 and −2, though one there may be stable. It may lie far lower, so any formation energy below may be far too high, and any charge beyond those that were calculated is a guess. The states that are counted give no level in the gap.", "At a charge of 0, one H atom nearby moves 2.3 Å, into the empty site, and then has 1 H at 0.73 Å, while one other H atom moves 1.3 Å, and 4 atoms have between them formed 1 H–H bond of 0.73 Å and 1 C–H bond of 1.08 Å.", "Formation energy, not settled: 1.00 eV with the Fermi level in mid-gap (1.00 eV at the valence-band top and 1.00 eV at the conduction-band bottom), with a chemical potential, counted from the element at 0 K, of 0.00 eV for C, in equilibrium with elemental C and solid C₃H₆N₆. By these energies the crystal can't form from H₂ and N₂ at 1000 K and 1 bar (−0.71 eV for H and −1.03 eV for N), so, of the growths that its competing phases allow, the one that needs the least of those gases is taken, whether or not it is the best. These energies put the crystal 179 meV per atom above its competing phases of other formulas, so it is taken as level with them, which narrows the chemical potentials' range or fixes them.", "At a charge of −2 at least one starting structure didn't settle, or rearranged the whole cell, and is left out. It didn't settle on every site, so a lower one may have been missed.", "These further numbers aren't settled. States at a charge of −1 and −2 aren't counted, since the whole cell rearranged. If they are counted, then by r²SCAN+rVV10's own states, at 0, −1 and −2, (0/−2) lies 0.67 eV below the conduction-band bottom, and the uncounted state at a charge of −1 misses being stable by 0.08 eV.", "The remaining notes are on the crystal's structure and ground state.", "Its volume ends 7% smaller than in the measured structure from which it began.", "Learned potentials relaxed some other structures of this formula and put them higher, and DFT didn't calculate them, so one may still be lower."], "on_the_method": {"known_error": "This sort of defect wasn't checked systematically, but donors' levels deeper than 0.1 eV were 0.4 eV from measured ones on average, and anion vacancies' 0.6 eV; formation energies were 0.5 eV off for Schottky and Frenkel pairs, nearly all in halides, and a like calculation of neutral oxygen vacancies was 0.8 eV off."}}, "run_times": {"this_property": ["Our DFT code, r²SCAN single point (56 atoms, 24 k-points): 21 s on 4 vCPUs (AMD EPYC).", "Our DFT code, r²SCAN single point (56 atoms, 81 k-points): 20 s on 16 vCPUs (AMD EPYC).", "Our DFT code, r²SCAN single point with band energies, 2 runs (56 atoms, 24 k-points): 15 s (bands at 9 k-points) and 26 s (bands at 22 k-points) on 16 vCPUs (AMD EPYC).", "Our DFT code, HSE06 single point (56 atoms, 24 k-points): 3.0 min on 16 vCPUs (AMD EPYC).", "Our DFT code, r²SCAN single point with band energies (56 atoms, 40 k-points, bands at 4 k-points): 13 s on 16 vCPUs (AMD EPYC).", "Our DFT code, r²SCAN DFPT Γ-point phonons, permittivity and Born charges with their ground state (56 atoms, 24 k-points, further k-points of its own for the field's response): 2.2 min on 16 vCPUs (AMD EPYC).", "pydefect, finite-size charge corrections, 18 runs: 2 to 3 s each on 4 vCPUs, summing to 40 s.", "Its runs, timed or not, include those on the perfect crystal, and any on an element, but not those behind its hull of competing phases."]}}